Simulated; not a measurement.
{"material": "amorphous In₆₅Ge₂₂Zn₁₃ oxide", "nominal_atomic_percent": {"Ge": 8.64, "In": 25.54, "O": 60.71, "Zn": 5.11}, "how_its_cells_were_made": "The learned potential PET-MAD-S 1.6 cooled 6 melts of about 102 atoms (starting temperature 3100 to 4000 K) at 69 to 89 K/ps, with its pressure corrected to DFT's, to 45% of their starting temperature, and then to 300 K in a few ps. VASP, in r²SCAN+rVV10 without spin, then relaxed each glass's atoms and volume at 0 K. Springs kept the hot anions from pairing. So fast a quench leaves more disorder than a real glass has, and the composition may really crystallise or unmix.", "cell": "Number 2 of 6. One cell's values scatter about the glass's.", "atoms_in_the_cell": {"Ge": 9, "In": 26, "O": 62, "Zn": 5}, "structure": {"method": "A learned potential's quench, last relaxed in r²SCAN+rVV10 by our DFT code.", "cubic_cell_side_angstrom": 11.144, "positions_angstrom": {"Ge": [[4.37, 4.35, 8.41], [7.33, 4.59, 9.72], [7.56, 8.78, 0.77], [6.01, 3.73, 3.67], [9.45, 4.3, 0.75], [9.1, 7.04, 5.36], [8.76, 10.3, 7.67], [6.98, 0.19, 2.45], [10.4, 3.1, 7.18]], "In": [[3.0, 10.94, 7.28], [10.54, 1.07, 1.52], [5.85, 10.11, 6.01], [5.35, 9.97, 9.86], [2.95, 8.39, 5.45], [2.62, 0.31, 0.4], [8.95, 9.87, 4.13], [2.17, 6.48, 2.76], [0.06, 0.21, 9.69], [3.74, 0.79, 3.52], [1.53, 3.76, 0.59], [7.88, 1.0, 10.51], [4.28, 9.04, 2.0], [1.75, 8.35, 11.07], [10.04, 6.86, 1.91], [7.32, 4.64, 6.32], [2.15, 2.48, 8.7], [0.38, 8.41, 7.6], [9.87, 3.95, 3.84], [5.75, 1.59, 8.15], [1.81, 5.72, 8.44], [6.34, 7.46, 7.78], [4.91, 6.64, 10.97], [5.31, 2.67, 0.38], [5.9, 7.27, 4.44], [8.21, 1.6, 5.68]], "O": [[3.23, 7.17, 0.9], [5.64, 3.69, 7.35], [4.88, 10.39, 7.91], [1.01, 1.78, 0.26], [2.67, 4.53, 2.12], [5.9, 4.88, 10.71], [4.81, 2.57, 4.29], [1.54, 4.16, 9.75], [10.34, 2.42, 5.47], [11.14, 2.53, 2.9], [2.64, 10.39, 2.47], [3.73, 9.67, 11.14], [5.74, 5.17, 4.66], [7.64, 3.39, 4.51], [7.24, 9.98, 10.71], [6.96, 9.11, 4.53], [6.35, 0.99, 6.26], [4.04, 7.62, 3.57], [9.67, 0.16, 11.06], [10.26, 9.87, 8.49], [3.7, 1.76, 1.44], [8.91, 5.06, 2.31], [2.98, 4.19, 7.26], [9.86, 8.09, 6.46], [2.21, 1.91, 4.57], [8.63, 3.19, 7.23], [8.81, 5.07, 10.47], [9.57, 5.36, 5.39], [5.38, 10.75, 2.78], [7.43, 6.76, 5.9], [7.38, 9.25, 7.48], [6.91, 1.39, 1.22], [6.05, 7.98, 1.33], [0.2, 4.56, 7.27], [5.76, 7.94, 9.65], [1.62, 9.67, 6.59], [1.66, 6.89, 6.69], [7.26, 5.61, 8.27], [7.11, 2.86, 9.68], [3.99, 5.97, 8.97], [8.04, 9.93, 2.08], [0.72, 5.04, 3.92], [3.87, 10.47, 5.23], [9.33, 7.77, 3.76], [4.93, 7.93, 6.26], [0.93, 10.2, 0.15], [9.26, 2.61, 0.7], [3.64, 1.72, 7.31], [0.08, 1.91, 8.18], [8.15, 0.61, 8.44], [5.56, 0.91, 10.11], [4.1, 3.12, 9.66], [1.44, 7.92, 4.15], [0.71, 7.77, 1.69], [2.15, 0.42, 9.23], [9.19, 10.86, 6.02], [5.96, 3.92, 1.99], [11.04, 5.06, 0.88], [1.12, 7.5, 9.33], [8.84, 7.69, 0.51], [10.8, 10.82, 3.33], [8.05, 0.7, 3.74]], "Zn": [[0.62, 5.66, 5.68], [0.38, 1.18, 4.42], [0.99, 9.4, 2.95], [1.81, 3.45, 3.47], [3.69, 2.92, 5.82]]}}, "density": {"method": "The volume that VASP's r²SCAN+rVV10 gave after the learned potential's quench.", "known_error": "It was 4% from the measured density (root mean square) in 45 oxide glasses and dense films.", "g_per_cm3": 5.95}, "thermal_conductivity": {"method": "Calculated by the harmonic theory of Allen and Feldman, in r²SCAN+rVV10 without spin, by our plane-wave PAW DFT code. That relaxed the cell's atoms again at its volume, to 0.003 eV/Å, and found its force constants by perturbation theory, at 500 eV and Γ. They were interpolated to 4×4×4 wavevectors, with the long-ranged forces of the Born charges. A mode's diffusivity sums its couplings to the others by the heat flux, and we gave that sum's delta function a Gaussian's standard deviation of 0.98 meV, which is four spacings of the lower half of the modes. The modes have Bose–Einstein statistics, and the structure is frozen at every temperature. Anharmonicity, the long free paths of sound waves, any electrons' heat and a film's interfaces are left out.", "known_error": "It usually reads low, and it failed its check on films. For about 55 bulk oxide glasses at room temperature, it gave a median 0.8 of the measured value, and 0.65 to 1.1 for eight in ten. About a quarter of those were measured as diffusivities, which we multiplied by our own heat capacities. For 19 oxide and nitride films the median was 0.8 too, but that range was 0.5 to 1.6, and it predicted the changes between one laboratory's films no better than assuming none. In–Zn and In–Ga–Zn oxides read 0.45 to 0.75, and no oxide of Hf or Zr could be checked. Other temperatures are nearly unchecked, and the cold values can be much lower still, as Si₃N₄'s was at 100 K.", "at_300_k_w_per_m_k": 0.652, "along_x_y_and_z_at_300_k_w_per_m_k": [0.566, 0.736, 0.654], "by_temperature_w_per_m_k": {"100 K": 0.396, "150 K": 0.504, "200 K": 0.574, "250 K": 0.62, "300 K": 0.652, "400 K": 0.69, "500 K": 0.711, "600 K": 0.724}}, "dielectric_response": {"method": "Perturbation theory in r²SCAN+rVV10 by our DFT code, on a shifted 2×2×2 mesh, with the ions' part from the harmonic modes at Γ. One soft mode can dominate that part in a cell.", "known_error": "These weren't themselves checked against measurements. In 356 oxide cells both constants were a median 2% above those of a method in VASP, whose static constant erred by about 25% against measured oxides. That one was 1.6 to 1.8 times too high for five of nine films with much La or Zr, and only 0.4 to 0.6 of the four highest measured constants, those of Nb₂O₅, SrTa₂O₆, LaLuO₃ and a bismuth borate.", "electronic_dielectric_constant": 3.98, "static_dielectric_constant": 13.3, "mean_born_charges_e": {"Ge": 3.32, "In": 3.24, "O": -2.0, "Zn": 2.07}}, "run_times": ["r²SCAN+rVV10 relaxation, perturbation theory with a field and Allen–Feldman sums in our DFT code (102 atoms): 810 s on 16 vCPUs (AMD EPYC)."]}